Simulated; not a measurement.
{"title": "Diffusion of V through C49 TiSi₂, by Ti vacancies", "series": ["Guests in C49 TiSi₂, on the Ti site", "V in silicides, on a metal's site"], "method": "Plane-wave PAW DFT in our DFT code, in a neutral periodic cell of the ideal crystal, of fixed size, at 0 K, with no zero-point energy or spin–orbit coupling. The learned potential PET-OMat-S 1.0 proposed starting structures, and gives none of the values. r²SCAN relaxed them with quicker settings: a 2×2×2 k-mesh, a smearing of 0.2 eV, coarser grids, larger cores for a host's late metals, and plane waves that fade out around 390 eV. r²SCAN's energies are single points at those structures, on a 5×5×5 mesh (interpolated from a coarser one) with that cutoff at 390 eV and a search for lower electronic and magnetic states, and are extrapolated from a smearing of 0.1 eV to none. PBEsol, RPBE and optB86b-vdW gave single points on the coarse mesh, with spin only where r²SCAN has moments and with those structures stretched to each one's own lattice, and take r²SCAN's correction for the mesh.", "search": "The potential found 16 forms and tried 96 paths between them. r²SCAN then made 25 relaxations, screened the saddles that could matter by single points, and made 21 climbing-image elastic bands, from bent starts. No saddle's vibrations were calculated. The search allows one vacancy, within 6.0 Å of the guest, and at most one host atom on a wrong site, so it leaves out clusters of vacancies. This is diffusion through the perfect lattice, while in a real film grain boundaries are often much faster.", "definitions": "The migration barrier is the highest saddle of the lowest path found on which the guest can travel without end, over the defect's lowest form. The pair has to travel as a whole, so the vacancy must also get round the guest, or leave it and come back. A binding energy is positive where the two attract. The activation energies are the highest saddle over the lone guest on its site, with and without the cost of making the vacancy, and hold at low temperature while few guests are paired. But where a vacancy costs less than the binding energy, most guests on these sites are paired in equilibrium, so the one with equilibrium vacancies counts from the pair, and equals the migration barrier. Clusters aren't allowed for. A guest that prefers another sort of site has to pay that difference too. A removed host atom goes to a reservoir at either of two limits. Each is where the host meets that pure element (hexagonal close-packed Ti; diamond-cubic Si) or, if that comes first, where the other element's vacancies cost nothing. Each method has its own limits, which are named as in r²SCAN. These are outer bounds, which ignore antisites, the host's other compounds and any that the guest would form. A relaxation volume is by how much the defect would swell the crystal at a fixed shape (which the bulk modulus also assumes), and directions are on the conventional cell's three axes.", "known_errors": "Against measurements, the main method's activation energies with equilibrium vacancies, taken at a pure element's chemical potential or midway between the two and not at these records' narrower limits, were 51% off on average (2.25 eV, and at worst 101% too high, for Mo in MoSi₂) for 10 cases in TiC, ZrC, NbC, NiAl, MoSi₂, TiSi₂, CoSi₂ and TiN, and 9 were too high. That misses our mark for the values. The other functionals erred alike. The cell's size and the search's limits explain a part. The rest, which wasn't tested, is probably that real samples are off stoichiometry, and diffuse by clusters of defects or along boundaries. So diffusion in a real film may be many decades faster. The barrier wasn't checked apart from the other terms. In tests, a final mesh 1.6 times as dense moved 9 barriers by 0.01 eV on average (0.4% of their size, and 0.03 eV at most), and 21 vacancies' formation energies by 0.03 eV on average (1.4% of their size, and 0.13 eV at most). Cells of twice the size moved 14 barriers by 0.09 eV on average (3.0% of their size, and 0.39 eV at most), and 12 vacancies' formation energies by 0.07 eV on average (2.3% of their size, and 0.29 eV at most). VASP in our DFT code's place moved 7 barriers by 0.01 eV on average (0.3% of their size, and 0.02 eV at most), and 4 vacancies' formation energies by 0.01 eV on average (0.3% of their size, and 0.02 eV at most). The search can miss a lower path or form. Of 53 routes that a test searched again, twice as hard and with other potentials, 4 ended with a saddle or a resting form over 0.1 eV lower, and 2 with one that much higher, by up to 23% of the barrier. Binding energies are less sure in proportion. The denser mesh moved 7 of them by 0.03 eV on average (9% of their size, and 0.06 eV at most), and the larger cells moved 10 by 0.04 eV (10%, and 0.14 eV at most).", "doubts": ["Some of these results are doubtful; see the notes after them."], "host": {"name": "C49 TiSi₂", "structure": "ZrSi₂ type (C49)", "space_group": "Cmcm (63)", "r²SCAN lattice constants, Å": [3.527, 13.514, 3.565], "r²SCAN bulk modulus, GPa": 139, "supercell": "120 sites, at least 13.2 Å from their images", "formation energy, eV per atom": {"r²SCAN": -0.55, "PBEsol": -0.67, "RPBE": -0.52, "optB86b-vdW": -0.57}, "r²SCAN mean Bader charges, e": {"Ti": 1.25, "Si": -0.62}, "r²SCAN chemical potentials, in eV from the pure elements'": {"Ti-rich (where Si vacancies cost nothing)": {"Ti": -0.25, "Si": -0.71}, "Si-rich": {"Ti": -1.66, "Si": 0.0}}}, "values": {"migration barrier, eV": {"r²SCAN": 4.98, "PBEsol": 4.79, "RPBE": 4.53, "optB86b-vdW": 4.71}, "vacancy's formation energy, eV": {"against pure Ti": {"r²SCAN": 2.93, "PBEsol": 2.94, "RPBE": 2.59, "optB86b-vdW": 2.79}, "Ti-rich (where Si vacancies cost nothing)": {"r²SCAN": 2.69, "PBEsol": 2.94, "RPBE": 2.4, "optB86b-vdW": 2.79}, "Si-rich": {"r²SCAN": 1.27, "PBEsol": 0.93, "RPBE": 1.03, "optB86b-vdW": 1.09}}, "activation energy with equilibrium vacancies, eV": {"Ti-rich (where Si vacancies cost nothing)": {"r²SCAN": 7.54, "PBEsol": 7.61, "RPBE": 6.82, "optB86b-vdW": 7.38}, "Si-rich": {"r²SCAN": 6.12, "PBEsol": 5.59, "RPBE": 5.44, "optB86b-vdW": 5.69}}, "binding energy of the lowest pair, eV": {"r²SCAN": 0.13, "PBEsol": 0.13, "RPBE": 0.12, "optB86b-vdW": 0.12}, "activation energy at a fixed concentration of vacancies, eV": {"r²SCAN": 4.85, "PBEsol": 4.67, "RPBE": 4.41, "optB86b-vdW": 4.59}, "r²SCAN binding energy of a pair 4.69 Å apart, partly with the quicker settings, eV": 0.0, "the path's highest hop that moves the guest": {"in which": "the guest moves 3.4 Å", "its top over the lowest pair, eV": {"r²SCAN": 4.67, "PBEsol": 4.72, "RPBE": 4.36, "optB86b-vdW": 4.59}}, "directions": "That barrier is for travel along [0 0 1] or any equivalent. A vacancy that goes further than 6.0 Å from the guest wasn't tried, and might open more directions at that barrier.", "migration barrier within the (0 1 0) plane or any equivalent (an upper bound), eV": {"r²SCAN": 5.53, "PBEsol": 5.7, "RPBE": 5.11, "optB86b-vdW": 5.32}, "migration barrier in all three dimensions (an upper bound), eV": {"r²SCAN": 6.56, "PBEsol": 6.8, "RPBE": 6.07, "optB86b-vdW": 6.39}, "agreement": "r²SCAN, PBEsol, RPBE and optB86b-vdW put the migration barrier from 4.53 to 4.98 eV, a spread of 9% of r²SCAN's value."}, "rates": {"about": "Each is log₁₀ of a rate in s⁻¹, as ν exp(−E/kT) with that functional's energy. ν is 6.7 THz, the frequency in a sine-shaped well of the limiting hop's r²SCAN height, length and mass. That leaves out the entropy and the number of equivalent hops, which can add two or more decades, and an error of 0.1 eV is 0.75 decades at 400 °C.", "one pair's passages over the highest saddle": {"100 °C": {"r²SCAN": -54.4, "PBEsol": -51.9, "RPBE": -48.4, "optB86b-vdW": -50.8}, "400 °C": {"r²SCAN": -24.5, "PBEsol": -23.0, "RPBE": -21.1, "optB86b-vdW": -22.5}, "800 °C": {"r²SCAN": -10.6, "PBEsol": -9.7, "RPBE": -8.4, "optB86b-vdW": -9.3}}}, "the lowest form, in r²SCAN": {"form": "The guest is on a site of Ti, 0.05 Å from its centre. Empty site: Ti (3.6 Å from the guest).", "guest's nearest atoms' distances, Å": {"Si": [2.51, 2.51, 2.56, 2.56, 2.58, 2.6, 2.6, 2.62, 2.79, 2.79]}, "guest's Bader charge, e": 0.91, "guest's Bader volume, Å³": 10.2, "guest's moment, μB": 0.0, "relaxation volume, Å³": -9.1, "atoms around the guest (x y z from it, Å)": "Si -1.62 0.54 1.84; Si 1.62 0.54 1.84; Si -1.74 0.65 -1.76; Si 1.74 0.65 -1.76; Si 0.00 -1.83 1.82; Si 1.75 -1.93 0.01; Si -1.75 -1.93 0.01; Si 0.00 -1.93 -1.77; Si -1.75 2.17 0.05; Si 1.75 2.17 0.05; Ti 0.00 2.82 -1.75; Ti 0.00 2.84 1.78"}, "the highest saddle, in r²SCAN": {"on a hop in which": "an atom of Ti moves 3.32 Å", "that atom's nearest atoms' distances, Å": {"Si": [2.31, 2.32, 2.45, 2.47, 2.87, 2.94]}, "guest's nearest atoms' distances, Å": {"Si": [2.52, 2.55, 2.56, 2.56, 2.57, 2.6, 2.61, 2.63, 2.75, 2.83], "Ti": [3.07]}, "guest's Bader charge, e": 0.9, "guest's Bader volume, Å³": 10.3, "guest's moment, μB": 0.0, "relaxation volume, Å³": 0.2, "atoms around the guest (x y z from it, Å)": "Si 1.73 0.72 1.69; Si -1.76 0.71 1.69; Si -2.01 0.25 -1.57; Si -0.02 -1.90 1.72; Si 1.73 -1.90 -0.06; Si 1.77 0.61 -1.81; Si -0.02 -1.82 -1.87; Si -1.79 -1.93 -0.02; Si -1.60 2.22 -0.22; Si 1.62 2.32 -0.15; Ti -0.37 1.42 -2.69; Ti -0.02 2.83 1.73"}, "path": {"about": "Energies here are r²SCAN's with the quicker settings, over form A, which is the lowest with the final ones. These hops can be repeated without end, and each round advances the guest by 1.78 Å along [0 0 1] on average.", "forms": {"A": {"energy, eV": 0.0, "form": "The guest is on a site of Ti, 0.05 Å from its centre. Empty site: Ti (3.6 Å from the guest)."}, "B": {"energy, eV": 0.01, "form": "The guest is on a site of Ti, 0.04 Å from its centre. Empty site: Ti (3.4 Å from the guest)."}, "C": {"energy, eV": 3.44, "form": "The guest lies off the sites, 0.79 Å from the nearest. Empty or shared sites: Si (0.8 Å from the guest), Ti (2.2 Å from the guest). An atom of Si (2.4 Å from the guest) stands on a site of Ti."}}, "hops": [{"from": "A", "to": "B", "in which": "an atom of Ti moves 3.32 Å", "top, eV": 4.96}, {"from": "B", "to": "B", "in which": "the guest moves 3.4 Å", "top, eV": 4.66}, {"from": "B", "to": "A", "in which": "an atom of Ti moves 3.32 Å", "top, eV": 4.96}, {"from": "A", "to": "C", "in which": "an atom of Si moves 2.86 Å and the guest moves 2.22 Å", "top, eV": 4.04}, {"from": "C", "to": "C", "in which": "an atom of Si moves 2.3 Å and an atom of Si moves 2.3 Å", "top, eV": 3.91}, {"from": "C", "to": "A", "in which": "an atom of Si moves 2.86 Å and the guest moves 2.22 Å", "top, eV": 4.04}]}, "notes_on_the_results": {"doubts": ["A host atom's hop limits the path, and atoms can take wrong sites well under its top. Cycles with two host atoms on wrong sites weren't tried, so the barrier is an upper bound."]}, "run_times": ["r²SCAN relaxation of the perfect supercell, in our DFT code (120 atoms): 64 s on 16 vCPUs (AMD EPYC).", "r²SCAN single points at the full cutoff, on the fine mesh with a search for lower electronic states, and on the coarse mesh, in our DFT code, 9 runs (119 to 120 atoms): 24 to 36 s each on one H100.", "single points in PBEsol, RPBE, optB86b-vdW, in our DFT code, 4 runs (119 to 120 atoms): 10 to 59 s each on one H100.", "relaxations of a reference crystal or molecule in each functional, in our DFT code, 8 runs (1 to 8 atoms): 5 to 69 s each on 8 vCPUs (AMD EPYC).", "a search for forms and paths with the learned potential PET-OMat-S 1.0, which only proposes structures (119 atoms): 1,255 s on 8 vCPUs (AMD EPYC).", "a stretch of the search for the lowest path, which is many r²SCAN relaxations and elastic bands, in our DFT code (119 atoms): 1,561 s on one H100.", "a search for single sites' forms with the learned potential PET-OMat-S 1.0, which only proposes structures, 2 runs (119 to 120 atoms): 57 to 320 s each on 4 vCPUs (AMD EPYC).", "r²SCAN relaxations of one site, in our DFT code, 2 runs (119 to 120 atoms): 164 to 188 s each on 8 vCPUs (AMD EPYC, AMD EPYC 9755)."]}